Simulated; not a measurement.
{"formula": "Ti3CoZn", "space_group": "P2_1/m", "property": "plasma frequency and Fermi velocity", "method": {"name": "r²SCAN", "program": "The DFT code and BoltzTraP2 26.3.1", "known_error": "In our tests on 28 metals, its plasma frequencies missed the measured ones by 13% in the median and were mostly too high, most of all in the magnets Fe and FeSn, at 1.7 and 2.6 times the measured."}, "notes": ["BoltzTraP2 interpolated the bands from 186 irreducible k-points. The sums over the Fermi surface are at 300 K, without spin–orbit coupling. The plasma frequency is Drude's, unscreened. All electrons are taken to have one mean free path λ, which isn't calculated. Correlations that make electrons heavier are left out.", "These are the figures of the magnetic order that is given, and can change much with that order.", "The remaining notes are on the crystal's structure and ground state.", "r²SCAN puts the magnetic metals Cr, Fe and Co too low in energy beside many of their compounds, so one that has been made can seem unstable, most of all where that element is among its competing phases.", "r²SCAN can give a metal moments that are too large, or that the real one lacks, and can choose the wrong order."], "values": {"plasma_frequency_eV": 2.21, "rms_fermi_velocity_1e5_m_per_s": 2.15, "resistivity_times_mean_free_path_1e-16_ohm_m2": 23.5, "lowest_plasma_frequency_eV": 1.37, "highest_plasma_frequency_eV": 3.02, "resistivity_times_mean_free_path_along_best_axis_1e-16_ohm_m2": 13.3, "resistivity_times_mean_free_path_along_worst_axis_1e-16_ohm_m2": 52.8}, "structure": {"cell": {"a": 6.526, "b": 3.005, "c": 7.949, "beta": 101.27}, "sites": [["Ti", "2e", 0.1349, 0.25, 0.1323], ["Ti", "2e", 0.6709, 0.25, 0.0894], ["Ti", "2e", 0.8002, 0.25, 0.4953], ["Co", "2e", 0.1081, 0.25, 0.7202], ["Zn", "2e", 0.5239, 0.25, 0.7085]], "relaxed_in": "r²SCAN", "starting_structure": "a calculated one from the Alexandria database"}, "ground_state": {"method": "r²SCAN", "program": "dft", "energy_above_hull_meV_per_atom": 134, "magnetic_order": "antiferromagnetic"}, "notes_on_the_results": {"notes": ["The plasma frequency is 3.02 eV along b, 1.91 at 10° from [101] and 1.37 at 2° from [10−1], with a root mean square of 2.21. On their own k-mesh, these sums have 0.62 states per eV and atom at the Fermi level.", "The resistivity times λ is 13.3 × 10⁻¹⁶ Ω m² along b, 29.5 at 15° from [101] and 52.8 at 4° from [10−1], with a harmonic mean of 23.5."]}, "run_times": {"this_property": ["r²SCAN single point with band energies, 3 runs (20 atoms, 300 k-points, spin-polarised): from 44 s (bands at 186 k-points) to 2.8 min (bands at 320 k-points) on 16 vCPUs, summing to 4.3 min.", "BoltzTraP2, band interpolation and Boltzmann transport, 2 runs (20 atoms, 30 bands): 7 s (72 irreducible k-points) and 7 s (186 irreducible k-points) on 4 vCPUs (AMD EPYC).", "Together these used 70 vCPU-minutes."]}}